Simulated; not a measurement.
{"formula": "KLiZnCl4", "space_group": "P2_1/m", "property": "spin–orbit splittings at the band edges", "method": {"name": "r²SCAN with spin–orbit coupling", "program": "dft", "known_error": "In our tests on 11 semiconductors with no atom heavier than tellurium, r²SCAN's split-off energies were typically 5% under the measured ones (in Carrier and Wei, arXiv:cond-mat/0403409), while its gaps are usually too narrow, and its spin splittings have had only one test against measurement (Sakano et al., arXiv:1205.3005)."}, "notes": ["The bands, and so the gap, were made self-consistent with spin–orbit coupling, with no atom moved.", "The crystal has an inversion, which with time reversal keeps every level twofold, so no band's spins are split.", "The remaining notes are on the crystal's structure and ground state.", "The gap of a halide in r²SCAN+rVV10 is typically 25 to 35% too narrow, by our tests."], "values": {"r²SCAN_gap_without_the_coupling_eV": 5.16, "r²SCAN_gap_with_the_coupling_eV": 5.15, "valence_top_at": "Γ", "conduction_bottom_at": "Γ", "valence_spin_splitting_meV": 0, "valence_spin_splitting_coefficient_α_eV_Å": 0, "conduction_spin_splitting_meV": 0, "conduction_spin_splitting_coefficient_α_eV_Å": 0}, "structure": {"cell": {"a": 6.048, "b": 6.844, "c": 8.392, "beta": 105.13}, "sites": [["K", "2e", 0.2296, 0.25, 0.0579], ["Li", "2e", 0.1401, 0.25, 0.4995], ["Zn", "2e", 0.7621, 0.25, 0.6787], ["Cl", "2e", 0.5016, 0.25, 0.4371], ["Cl", "2e", 0.6522, 0.25, 0.9126], ["Cl", "4f", 0.0321, 0.0051, 0.708]], "relaxed_in": "r²SCAN+rVV10", "starting_structure": "a calculated one from the Alexandria database"}, "ground_state": {"method": "r²SCAN+rVV10", "program": "dft", "energy_above_hull_meV_per_atom": 35, "magnetic_order": "none"}, "notes_on_the_results": {"notes": ["Without the coupling, neither edge is a threefold level that lies clear of the other bands, so no split-off energy is given."]}, "run_times": {"this_property": ["r²SCAN single point, 2 runs (14 atoms): 10 s (30 k-points) and 27 s (120 k-points) on 4 vCPUs (Intel Xeon).", "r²SCAN single point with band energies (14 atoms, 30 k-points, bands at 86 k-points): 7 s on 16 vCPUs (AMD EPYC).", "r²SCAN single point with band energies (14 atoms, 30 k-points, bands at 5 k-points): 11 s on 4 vCPUs (Intel Xeon).", "r²SCAN+SOC single point with band energies (14 atoms, 30 k-points, with a search for the band edges over many further k-points): 18 s on 16 vCPUs (Intel Xeon).", "Together these used 9.9 vCPU-minutes."]}}